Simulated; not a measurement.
{"formula": "CoPd2Se2", "space_group": "Ibam", "property": "band gap", "method": {"name": "HSE06, without phonons or spin–orbit coupling", "program": "dft", "known_error": "In our tests HSE06 left no gap in two magnets that are measured to have one of about 1 eV or more."}, "notes": ["The calculation keeps the crystal's symmetry, so it could miss a gap that needs orbitals or charges to order, or atoms to pair.", "The remaining notes are on the crystal's structure and ground state.", "r²SCAN can give a metal moments that are too large, or that the real one lacks, and can choose the wrong order.", "r²SCAN puts the magnetic metals Cr, Fe and Co too low in energy beside many of their compounds, so this crystal's energy above the hull may be too high."], "caution": "Some of these results are doubtful; see the notes after them.", "values": {"band_gap_eV": 0.0}, "structure": {"cell": {"a": 6.035, "b": 10.614, "c": 5}, "sites": [["Co", "4a", 0, 0, 0.25], ["Pd", "8j", 0.122, 0.3868, 0], ["Se", "8j", 0.2121, 0.141, 0]], "relaxed_in": "r²SCAN", "starting_structure": "a calculated one from the Materials Project"}, "ground_state": {"method": "r²SCAN", "program": "dft", "energy_above_hull_meV_per_atom": 62, "band_gap_eV": 0.0, "magnetic_order": "antiferromagnetic"}, "notes_on_the_results": {"notes": ["HSE06's state is the lower of two that were found with the d or f orbitals filled differently, by 1 meV per atom.", "The moments change markedly in HSE06: one on Co is 1.91 μB, against 1.02 μB in r²SCAN.", "The remaining notes are on the crystal's structure and ground state.", "A non-collinear magnetic order, of which none was calculated, is likely to be lower.", "In its magnetic order, a distortion shifts atoms by up to 0.01 Å, which is averaged out in the structure that is given."]}, "run_times": {"this_property": ["HSE06 single point with band energies, 2 runs (20 atoms, 48 k-points, bands at 11 k-points, spin-polarised): 25 to 63 min each on 32 vCPUs (AMD EPYC).", "PBEsol+U single point, 6 runs (20 atoms, 8 k-points, spin-polarised): 35 to 81 s each on 4 vCPUs (AMD EPYC), summing to 5.2 min.", "PBEsol+U search for the lowest filling of the orbitals (20 atoms, 8 k-points, spin-polarised, light settings): 6.5 min on 4 vCPUs (AMD EPYC).", "Together these used 48 vCPU-hours."]}}